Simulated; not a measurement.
{"formula": "C13H16ClN5O3PtS", "space_group": "P-1", "property": "Bader charges", "method": {"name": "r²SCAN+rVV10, with Bader's analysis of the density", "program": "our DFT code", "known_error": "In our tests on over 100 crystals, our DFT code's and VASP's mean charges of an element differed by 0.01 e in the median, and by about 0.3 e at most, in perchlorates, where our DFT code's match a calculation with all the electrons."}, "notes": ["Sites are numbered by element in the order of the structure's list, and are given only where an element's atoms differ by 0.05 e or more.", "A Bader charge is not an oxidation state: in a salt it's usually smaller, and in an alloy it also counts how the atoms share the space.", "Our own script averages the atoms' charges, and gives any maximum of the density on a bond between two like atoms of a non-metal or metalloid to those atoms.", "The values leave out spin–orbit coupling.", "The remaining notes are on the crystal's structure and ground state.", "In a crystal of molecules, the gap in r²SCAN+rVV10 was typically 35 to 45% narrower than by G₀W₀ in our tests.", "With spin–orbit coupling a gap in r²SCAN+rVV10 is usually too narrow, so it needn't be nearer the real one than the gap without."], "caution": "The crystal's structure or ground state is in some doubt; see the notes after the results.", "structure": {"cell": {"a": 6.74, "b": 9.694, "c": 12.584, "alpha": 92.15, "beta": 91.97, "gamma": 92.23}, "sites": [["Pt", "2i", 0.0417, 0.2932, 0.1141], ["C", "2i", 0.0864, 0.251, 0.447], ["C", "2i", 0.115, 0.8191, 0.6886], ["C", "2i", 0.1433, 0.3138, 0.3562], ["C", "2i", 0.2051, 0.9261, 0.5361], ["C", "2i", 0.2825, 0.5323, 0.2872], ["C", "2i", 0.2853, 0.2566, 0.9302], ["C", "2i", 0.3095, 0.4123, 0.3436], ["C", "2i", 0.3394, 0.9837, 0.6083], ["C", "2i", 0.343, 0.1482, 0.0069], ["C", "2i", 0.3456, 0.5174, 0.6221], ["C", "2i", 0.3726, 0.3992, 0.6794], ["C", "2i", 0.4408, 0.6259, 0.2763], ["C", "2i", 0.4965, 0.3887, 0.3894], ["O", "2i", 0.0367, 0.8272, 0.2807], ["O", "2i", 0.1907, 0.894, 0.141], ["O", "2i", 0.2474, 1.0032, 0.2929], ["N", "2i", 0.0144, 0.2699, 0.2717], ["N", "2i", 0.0778, 0.8324, 0.5825], ["N", "2i", 0.084, 0.3035, 0.9555], ["N", "2i", 0.1565, 0.9073, 0.2387], ["N", "2i", 0.3091, 0.2034, 0.1164], ["H", "2i", -0.0234, 0.2406, 0.9156], ["H", "2i", 0.0713, 0.4019, 0.9302], ["H", "2i", 0.1445, 0.2601, 0.5277], ["H", "2i", 0.1367, 0.5528, 0.2537], ["H", "2i", 0.1897, 0.945, 0.4519], ["H", "2i", 0.2006, 0.5369, 0.5868], ["H", "2i", 0.2499, 0.0539, 0.9944], ["H", "2i", 0.2478, 0.328, 0.6911], ["H", "2i", 0.2836, 0.2154, 0.8483], ["H", "2i", 0.3097, 0.1257, 0.1696], ["H", "2i", 0.3887, 0.346, 0.9383], ["H", "2i", 0.422, 0.2733, 0.1392], ["H", "2i", 0.4181, 0.7176, 0.2314], ["H", "2i", 0.4569, 0.0589, 0.5949], ["H", "2i", 0.499, 0.1242, -0.0011], ["H", "2i", 0.4832, 0.704, 0.5664], ["S", "2i", 0.3127, 0.9227, 0.7355], ["Cl", "2i", 0.2677, 0.6135, 0.9051]], "relaxed_in": "r²SCAN+rVV10", "starting_structure": "a measured one from the Crystallography Open Database"}, "values": {"mean_charges_e": {"Pt": 0.69, "C": 0.18, "O": -0.58, "N": -0.77, "H": 0.18, "S": 0.39, "Cl": -0.57}, "charges_of_unlike_sites_e": {"C1": 0.36, "C2": 0.86, "C3": 0.43, "C4": 0.38, "C5": -0.03, "C6": 0.3, "C7": 0.0, "C8": -0.19, "C9": 0.3, "C10": -0.02, "C11": -0.04, "C12": -0.03, "C13": -0.03, "N1": -1.22, "N2": -1.37, "N3": -1.08, "N4": 0.87, "N5": -1.06, "H1": 0.49, "H2": 0.43, "H3": 0.14, "H4": 0.07, "H5": 0.2, "H6": 0.05, "H7": 0.06, "H8": 0.06, "H9": 0.05, "H10": 0.47, "H11": 0.07, "H12": 0.44, "H13": 0.05, "H14": 0.14, "H15": 0.06, "H16": 0.05}, "mean_basin_volumes_Å3": {"Pt": 24.1, "C": 10.3, "O": 16.3, "N": 10.1, "H": 5.6, "S": 24.8, "Cl": 31.5}}, "ground_state": {"method": "r²SCAN+rVV10", "program": "our DFT code", "energy_above_hull_meV_per_atom": 323, "magnetic_order": "none"}, "notes_on_the_results": {"notes": ["The remaining notes are on the crystal's structure and ground state.", "Its volume ends 6% smaller than in the measured structure from which it began. The calculation leaves out thermal and zero-point expansion.", "The ground state's band edges weren't searched for again with spin–orbit coupling, so its gap with that may be too wide."]}, "run_times": {"this_property": ["Our DFT code, r²SCAN+rVV10 single point with Bader charges (80 atoms, 48 k-points): 2.1 min on 16 vCPUs (Intel Xeon)."]}}